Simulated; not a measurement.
{"formula": "VWCr2", "space_group": "P4/mmm", "property": "magnetic ground state among collinear orders", "method": {"name": "r²SCAN", "program": "dft", "known_error": "On metals of V to Ni other than oxides and halides in our tests, it told rightly whether a magnet has a net moment or is an antiferromagnet in 82 of 96, made strong magnets' net moments 14% too large on average, and gave moments to 13 of 22 that have no magnetic order. Its competing phases and elements may have used any of our builds. Put on one zero, their energies agreed within 0.13 meV per atom in nine of ten, but about one magnetic run in fifty ended in another state."}, "notes": ["The moments are spins alone, and a site's is that within a sphere whose radius is about 0.4 of its atom's shortest bond.", "The values with spin–orbit coupling rest on a further run, with no atom moved and the spins started along c. All the others leave it out.", "Moments that are too large can reverse the polarisation's sign, as they do in iron.", "r²SCAN puts the magnetic metals Cr, Fe and Co too low in energy beside many of their compounds, so one that has been made can seem unstable, most of all where that element is among its competing phases.", "In our tests r²SCAN made most magnetic metals' net moments too large, a few by over half. A weak moment can be several times too large, and even a large one may not be real."], "caution": "Some of these results are doubtful; see the notes after them.", "values": {"magnetic_order": "ferrimagnetic", "kind_of_order_is_decided_in_this_method": true, "net_moment_μB_per_formula_unit": 0.66, "magnetisation_T": 0.15, "site_moments_μB": {"V": -1.05, "W": -0.39, "Cr": 1.15}, "spin_polarisation_at_fermi_level_percent": -41, "with_spin_orbit": {"sizes_of_spin_moments_μB": {"V": 1.05, "W": 0.39, "Cr": 1.14}, "net_spin_moment_μB_per_formula_unit": 0.67}, "without_it_on_the_same_k_points": {"sizes_of_spin_moments_μB": {"V": 1.05, "W": 0.39, "Cr": 1.15}, "net_spin_moment_μB_per_formula_unit": 0.68}, "list_of_orders": [{"order": "the ground state's order (spins opposed in all of the Cr–V pairs at 2.58 Å)", "energy_meV_per_magnetic_atom": 0}, {"order": "no moments", "energy_meV_per_magnetic_atom": 16.9}]}, "structure": {"cell": {"a": 4.209, "c": 2.982}, "sites": [["V", "1a", 0, 0, 0], ["W", "1c", 0.5, 0.5, 0], ["Cr", "2e", 0, 0.5, 0.5]], "relaxed_in": "r²SCAN", "starting_structure": "a calculated one from the Alexandria database"}, "ground_state": {"method": "r²SCAN", "program": "dft", "energy_above_hull_meV_per_atom": 100}, "notes_on_the_results": {"notes": ["By their coarse meshes of k-points, the list's energies can be several meV off.", "The polarisation is averaged over about 0.1 eV, and is negative since it favours the minority spin.", "Spins are opposed in all of the Cr–V pairs at 2.58 Å and in none of the Cr–Cr pairs at 2.98 Å.", "This is the lowest state found from 16 collinear starts. The list's distances and energies, per V or Cr atom, are from rougher runs with fewer k-points, on the structure relaxed from parallel spins. Some spins of a parallel start turned over by themselves, so there is no relaxed parallel state to compare with."]}}